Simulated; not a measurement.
{"material": "amorphous SiO₂/largely crystalline HfO₂ with an oxide layer of 50% Mg and 50% Sr, at 10.9×10¹⁴ cations/cm²", "family": "thinner and thicker dipole layers between amorphous silica and largely crystalline hafnia", "design": {"dopant": "Mg", "codopant": "Sr", "share": 50, "cations": 12}, "added_cations_1e14_per_cm2": {"Mg": 5.44, "Sr": 5.44}, "method": "Learned potentials made this structure. NEP89 quenched the two films, and PET-MAD relaxed them, and then, with every mass set to 25 u, melted the middle of the stack at 5000 K, held it at 3200 K for 4.5 ps, cooled it to 1400 K in 9 ps and then to 100 K, and relaxed it. r²SCAN at 500 eV (PAW, Γ point, dipole correction) then relaxed it for up to 12 steps, towards 0.12 eV/Å. Atoms tagged 0 stayed where the potentials put them, and those tagged 2 moved as one body. The undoped stacks' and crystalline oxides' values were calculated beforehand in the DFT code, with the same PAW files. A threshold shift is the vacuum step of a blank, which is the same stack with a layer of HfO₂, less this stack's. The blank's layer has as many cations as this one. What HSE06 adds to the blank is taken from a blank with eight. No cell was tested for whether bonds still join the silica to the hafnia.", "check_against_measurements": "At this dose the method failed its check. With La, Al and Y, mean shifts from the blank were 0.37 V off, where predicting no shift gives 0.29, though the three came out in the measured order. From the stack with no layer, which wasn't the check's zero, they were 0.20 V off. The measured values were interpolated or scaled from other doses, and the other elements and quantities are unchecked at this one. Measured with Mg alone, in other stacks: −0.2 V (Ritzenthaler et al., ICICDT 2015) and −0.5 V (Sato et al., VLSI Symposium 2008), both at unknown doses. Measured with Sr alone, in other stacks: the most negative of five caps of unknown dose (Kirsch et al., Applied Physics Letters, 2008), whose shifts were 0.25 to 0.6 V in size (Sivasubramani et al., VLSI Symposium 2007).", "limits": "There is no silicon channel, gate metal or fixed charge, and the layer was put at the interface by hand. The potentials have no explicit long-range electrostatics. PET-MAD's energies favour large dipoles more than r²SCAN's do, so it probably exaggerates differences between layers. The slab's free faces can set its gap. The melt's height is fixed by an assumed volume for each oxide, which the added thickness mostly repeats.", "note": "This is one small glass. Its step scatters from glass to glass by 0.6 to 1.2 V, depending on the layer, so only the mean of many is a prediction. A state's shares are as the DFT code divides it among the atoms, and another division would give other shares.", "zero_of_the_shifts": "The blank only adds HfO₂ to HfO₂, which should shift nothing, yet its vacuum step lies 0.41 ± 0.05 V from that of the stack with no layer, for an unknown cause. So the zero of these shifts is unsure by about that much, and those from the blank were mostly more negative than the measured ones.", "threshold_shift_of_all_cells_V": {"mean": -1.234, "standard_error": 0.091, "cells": 128, "mean_from_the_stack_with_no_layer": -0.824}, "r2SCAN": {"vacuum_step_hafnia_less_silica_eV": 0.461, "slab_gap_eV": 3.841, "highest_filled_state_shares": {"O": 0.95, "Si": 0.0, "Hf": 0.04, "Sr": 0.01, "Mg": 0.0}, "lowest_empty_state_shares": {"O": 0.68, "Si": 0.28, "Hf": 0.0, "Sr": 0.03, "Mg": 0.01}, "threshold_shift_V": -1.919, "largest_force_left_eV_per_angstrom": 0.282, "dopants": {"Mg": {"effective_coordination_number": 4.41, "oxygen_bond_angstrom": 2.01, "share_of_its_oxygens_on_Si": 0.68, "share_of_its_oxygens_on_Hf": 0.45}, "Sr": {"effective_coordination_number": 5.32, "oxygen_bond_angstrom": 2.539, "share_of_its_oxygens_on_Si": 0.63, "share_of_its_oxygens_on_Hf": 0.43}}, "Si_O_Si_bridges": 39, "oxygens_on_one_Si": 18, "O_O_bonds": 0}, "structure_from_the_learned_potentials": {"cell_angstrom": [10.5, 10.5, 30.0], "elements": "O O O O O O O O O Si O O Si Si O Si Si Si O O O O O O O Si O O O O O Si O O O O O O O O O O Si Si Si O Si O O O Si O O O Si Si O O Si Si Si O Si O Si Si O O Si O Si Si O Hf O O O O O O O Hf Hf O O O Hf Hf O Hf O O O Hf Hf O Hf O O O Hf O O O O O O Hf O O O O Hf O O Hf O Hf Hf O O O O Hf O Hf O O O O O Hf O Hf Hf O Hf Hf O Hf O Hf O O O Sr Sr O O Sr O Mg O Mg O Sr Mg O Mg O O Sr Mg Mg O O O Sr", "tags": "100100010010101110101101110110001101111000110010000000101110111110110000222121121221112121122211111112121211212221111122122112111222221221222122111111111111111111111111", "positions_angstrom": [[3.575, 4.282, 12.081], [7.977, 2.748, 7.098], [0.426, 9.484, 7.68], [6.5, 6.004, 15.476], [2.584, 2.646, 5.971], [4.185, 0.449, 6.432], [9.515, 9.741, 5.494], [1.722, 6.047, 10.063], [2.039, 4.202, 7.997], [7.746, 1.691, 8.294], [9.97, 9.304, 9.934], [6.371, 1.012, 7.837], [3.228, 1.9, 9.257], [0.568, 9.525, 6.054], [5.441, 3.144, 10.663], [5.108, 4.178, 9.346], [4.583, 5.075, 13.139], [9.56, 9.828, 8.468], [6.15, 0.336, 10.573], [1.297, 8.131, 5.557], [8.29, 6.123, 10.434], [2.464, 2.565, 10.503], [8.597, 4.931, 5.857], [9.507, 7.762, 12.075], [7.7, 2.224, 9.824], [2.44, 5.578, 14.818], [0.085, 3.268, 6.469], [7.882, 6.15, 13.216], [4.348, 8.695, 10.737], [8.351, 9.051, 7.713], [9.152, 0.88, 8.298], [5.559, 10.349, 7.09], [6.04, 4.378, 13.368], [0.846, 4.054, 19.194], [2.138, 6.81, 7.732], [1.443, 2.842, 12.897], [10.169, 10.365, 12.36], [7.185, 1.905, 12.408], [10.053, 5.113, 12.083], [9.245, 4.48, 8.441], [2.243, 1.184, 8.123], [7.773, 6.522, 7.808], [8.92, 6.228, 11.96], [7.158, 5.131, 14.321], [9.147, 3.828, 6.932], [1.614, 5.299, 5.674], [2.824, 2.799, 12.114], [8.038, 7.598, 5.471], [1.598, 0.23, 5.721], [6.657, 4.666, 9.068], [1.607, 3.85, 6.479], [4.051, 5.562, 8.99], [10.165, 6.702, 6.837], [6.602, 9.758, 5.95], [6.524, 1.92, 10.963], [1.216, 6.734, 6.397], [3.349, 4.087, 18.348], [8.215, 3.992, 14.851], [4.991, 9.895, 9.936], [2.69, 1.112, 6.554], [8.772, 2.76, 15.784], [2.009, 6.6, 13.662], [10.403, 9.031, 11.541], [3.792, 0.485, 9.78], [3.757, 0.625, 14.118], [8.066, 5.465, 8.988], [4.285, 2.953, 8.543], [1.44, 8.454, 11.589], [8.619, 6.443, 6.435], [5.19, 9.317, 8.322], [2.451, 5.576, 8.745], [8.099, 9.102, 6.101], [5.489, 4.044, 22.712], [4.02, 7.545, 24.099], [2.724, 2.298, 24.474], [1.442, 5.869, 20.862], [5.166, 9.294, 24.524], [3.904, 5.852, 20.292], [6.546, 7.675, 18.866], [8.019, 4.046, 22.522], [2.121, 2.284, 20.769], [6.606, 5.794, 23.002], [1.355, 2.297, 22.999], [7.469, 1.798, 16.088], [8.807, 5.546, 19.881], [5.927, 9.254, 16.802], [1.356, 9.296, 22.997], [7.477, 4.025, 20.23], [10.417, 2.294, 24.526], [5.32, 9.309, 18.812], [1.355, 9.366, 16.801], [2.725, 9.299, 24.472], [2.723, 5.8, 24.473], [4.019, 0.544, 24.102], [7.724, 7.383, 20.368], [3.782, 0.45, 18.494], [2.682, 4.262, 20.306], [7.686, 10.03, 14.777], [4.16, 9.321, 20.556], [9.827, 1.937, 14.839], [0.036, 9.315, 18.386], [2.769, 7.546, 22.514], [7.03, 9.37, 20.804], [5.164, 5.794, 24.524], [2.77, 6.152, 16.325], [7.974, 5.797, 24.478], [6.581, 2.231, 20.889], [7.795, 0.75, 20.288], [0.239, 4.047, 22.712], [1.579, 9.316, 20.899], [0.24, 7.547, 22.711], [10.418, 9.296, 24.524], [9.27, 7.546, 24.104], [9.225, 9.105, 16.878], [9.5, 7.989, 19.588], [1.666, 4.405, 17.235], [6.617, 5.761, 20.958], [2.717, 0.368, 20.321], [4.018, 4.044, 24.102], [8.02, 0.546, 22.52], [6.499, 3.96, 18.591], [7.976, 2.298, 24.479], [8.021, 7.545, 22.52], [7.615, 10.256, 16.766], [3.896, 7.919, 18.391], [6.607, 2.296, 23.004], [1.413, 2.388, 17.048], [9.027, 2.532, 20.131], [9.175, 0.408, 18.728], [2.769, 0.546, 22.516], [5.491, 0.546, 22.712], [9.272, 0.544, 24.103], [0.241, 0.546, 22.708], [1.355, 5.798, 22.998], [2.979, 7.626, 20.335], [5.166, 2.295, 24.529], [6.607, 9.296, 23.002], [10.421, 2.203, 18.704], [5.493, 7.545, 22.711], [9.269, 4.045, 24.106], [7.975, 9.298, 24.477], [0.076, 6.164, 19.334], [2.767, 4.046, 22.518], [10.417, 5.796, 24.527], [3.726, 1.588, 12.731], [6.021, 8.217, 14.477], [9.677, 2.446, 12.248], [4.995, 1.184, 15.002], [3.976, 9.568, 13.7], [10.338, 9.793, 14.736], [1.153, 0.527, 18.908], [2.313, 0.583, 17.062], [6.609, 0.489, 18.638], [1.253, 2.47, 14.848], [3.819, 4.756, 14.547], [5.256, 2.257, 17.448], [3.401, 8.156, 12.474], [4.672, 6.648, 12.851], [2.368, 7.789, 17.208], [9.394, 3.101, 17.234], [1.431, 7.713, 18.936], [2.272, 8.706, 9.383], [6.765, 1.214, 14.204], [1.255, 6.05, 11.927], [1.37, 4.4, 15.204], [2.376, 0.84, 14.989], [0.318, 5.864, 17.444], [5.263, 5.89, 17.768]]}, "structure_after_r2SCAN": {"cell_angstrom": [10.5, 10.5, 30.0], "elements": "O O O O O O O O O Si O O Si Si O Si Si Si O O O O O O O Si O O O O O Si O O O O O O O O O O Si Si Si O Si O O O Si O O O Si Si O O Si Si Si O Si O Si Si O O Si O Si Si O Hf O O O O O O O Hf Hf O O O Hf Hf O Hf O O O Hf Hf O Hf O O O Hf O O O O O O Hf O O O O Hf O O Hf O Hf Hf O O O O Hf O Hf O O O O O Hf O Hf Hf O Hf Hf O Hf O Hf O O O Sr Sr O O Sr O Mg O Mg O Sr Mg O Mg O O Sr Mg Mg O O O Sr", "tags": "100100010010101110101101110110001101111000110010000000101110111110110000222121121221112121122211111112121211212221111122122112111222221221222122111111111111111111111111", "positions_angstrom": [[3.588, 4.416, 12.01], [7.977, 2.748, 7.098], [0.426, 9.484, 7.68], [6.325, 6.394, 15.334], [2.584, 2.646, 5.971], [4.185, 0.449, 6.432], [9.515, 9.741, 5.494], [1.698, 5.982, 10.077], [2.039, 4.202, 7.997], [7.746, 1.691, 8.294], [9.922, 9.34, 9.926], [6.371, 1.012, 7.837], [3.269, 1.958, 9.186], [0.568, 9.525, 6.054], [5.352, 3.138, 10.577], [5.097, 4.197, 9.281], [4.482, 5.268, 13.136], [9.56, 9.828, 8.468], [6.166, 0.35, 10.584], [1.297, 8.131, 5.557], [8.295, 6.24, 10.368], [2.486, 2.697, 10.375], [8.597, 4.931, 5.857], [9.538, 7.893, 12.057], [7.675, 2.259, 9.8], [2.248, 5.881, 14.629], [0.085, 3.268, 6.469], [7.728, 6.414, 13.06], [4.293, 8.772, 10.749], [8.351, 9.051, 7.713], [9.152, 0.88, 8.298], [5.559, 10.349, 7.09], [5.927, 4.56, 13.417], [0.299, 4.665, 18.922], [2.138, 6.81, 7.732], [1.373, 3.28, 12.656], [9.995, 10.56, 12.284], [7.093, 2.111, 12.334], [9.873, 5.157, 12.066], [9.245, 4.48, 8.441], [2.243, 1.184, 8.123], [7.773, 6.522, 7.808], [8.887, 6.4, 11.912], [7.04, 5.483, 14.249], [9.147, 3.828, 6.932], [1.614, 5.299, 5.674], [2.799, 2.956, 11.98], [8.038, 7.598, 5.471], [1.598, 0.23, 5.721], [6.657, 4.666, 9.068], [1.607, 3.85, 6.479], [4.051, 5.562, 8.99], [10.165, 6.702, 6.837], [6.602, 9.758, 5.95], [6.467, 1.96, 10.896], [1.216, 6.734, 6.397], [2.812, 4.663, 18.194], [8.167, 4.448, 14.795], [4.988, 9.924, 9.932], [2.69, 1.112, 6.554], [8.591, 3.131, 15.656], [1.925, 6.717, 13.304], [10.366, 9.212, 11.538], [3.861, 0.58, 9.737], [3.503, 0.805, 14.055], [8.066, 5.465, 8.988], [4.311, 2.991, 8.414], [1.444, 8.894, 11.534], [8.619, 6.443, 6.435], [5.19, 9.317, 8.322], [2.451, 5.576, 8.745], [8.099, 9.102, 6.101], [4.775, 4.631, 22.453], [3.306, 8.132, 23.841], [2.01, 2.885, 24.216], [0.763, 6.426, 20.617], [4.452, 9.881, 24.266], [3.271, 6.422, 20.155], [5.982, 8.2, 18.635], [7.305, 4.633, 22.263], [1.195, 2.823, 20.455], [5.892, 6.381, 22.744], [0.641, 2.884, 22.741], [7.204, 2.28, 15.897], [8.167, 6.097, 19.49], [5.374, 9.665, 16.595], [0.642, 9.883, 22.738], [6.864, 4.599, 19.976], [9.703, 2.881, 24.267], [4.758, 9.835, 18.621], [0.804, 9.792, 16.634], [2.011, 9.886, 24.213], [2.009, 6.387, 24.214], [3.305, 1.131, 23.843], [7.153, 7.932, 20.123], [3.332, 0.997, 18.331], [2.054, 4.869, 20.104], [7.269, 10.45, 14.583], [3.53, 9.866, 20.372], [9.614, 2.282, 14.684], [-0.444, 9.852, 18.329], [2.055, 8.133, 22.256], [6.334, 9.939, 20.533], [4.45, 6.381, 24.266], [2.459, 6.602, 16.066], [7.26, 6.384, 24.22], [5.929, 2.813, 20.634], [7.185, 1.315, 20.096], [-0.475, 4.634, 22.454], [0.905, 9.928, 20.605], [-0.474, 8.134, 22.453], [9.704, 9.883, 24.266], [8.556, 8.133, 23.846], [8.662, 9.766, 16.884], [8.95, 8.488, 19.406], [1.182, 4.824, 17.004], [6.01, 6.334, 20.7], [2.152, 0.917, 20.102], [3.304, 4.63, 23.844], [7.306, 1.133, 22.262], [5.919, 4.489, 18.322], [7.262, 2.885, 24.221], [7.307, 8.132, 22.262], [7.008, 10.737, 16.54], [3.306, 8.464, 18.197], [5.893, 2.883, 22.746], [1.264, 2.85, 16.772], [8.42, 3.161, 19.934], [8.838, 0.908, 19.008], [2.055, 1.133, 22.257], [4.777, 1.133, 22.454], [8.558, 1.132, 23.845], [-0.473, 1.133, 22.45], [0.64, 6.384, 22.74], [2.368, 8.184, 20.124], [4.452, 2.882, 24.271], [5.893, 9.882, 22.743], [10.023, 2.702, 18.817], [4.779, 8.132, 22.453], [8.555, 4.632, 23.848], [7.261, 9.885, 24.219], [-0.526, 6.674, 18.991], [2.053, 4.633, 22.259], [9.702, 6.383, 24.268], [3.545, 1.684, 12.61], [5.8, 8.528, 14.278], [9.518, 2.568, 12.141], [4.697, 1.505, 14.915], [3.724, 9.745, 13.689], [9.808, 10.159, 14.692], [0.753, 1.042, 18.592], [1.869, 0.963, 16.868], [6.139, 1.014, 18.353], [1.067, 2.824, 14.707], [3.619, 4.972, 14.504], [4.666, 2.818, 17.22], [3.142, 8.26, 12.47], [4.572, 6.823, 12.814], [1.722, 8.126, 16.998], [9.257, 3.466, 17.088], [0.856, 8.216, 18.754], [2.245, 8.738, 9.396], [6.432, 1.694, 14.081], [1.28, 5.423, 11.914], [1.079, 4.791, 14.936], [2.087, 1.126, 14.804], [-0.039, 6.471, 17.106], [4.756, 6.45, 17.525]]}, "run_times": ["melt and quench of 2 cells with the learned potential PET-MAD, 64 runs (168 atoms): 3,238 to 5,884 s each on 4 vCPUs (AMD EPYC, Intel Xeon).", "r²SCAN relaxation, 128 runs (168 atoms): 125 to 979 s each on 16 vCPUs (AMD EPYC, Intel Xeon).", "HSE06 single point, 4 runs (168 atoms): 448 to 914 s each on 16 vCPUs (AMD EPYC, Intel Xeon)."]}